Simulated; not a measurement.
{"formula": "Sr2LaGaO5", "space_group": "Fmmm", "property": "point defect", "of": {"defect": "N on O's site", "site": ["O", "16m", 0, 0.1474, 0.1463]}, "method": {"name": "r²SCAN supercell at one k-point, searched from several starting structures in PBEsol, relaxed in VASP, given its energies by single points in our DFT code, corrected for its size, and set against HSE06's band edges", "program": "VASP 6.6.1 for the supercells' structures, with our DFT code for their energies, our DFT code for the band edges and the permittivity, and pydefect 0.10.1 for the correction", "known_error": "Twenty-four acceptors' levels were 0.26 eV from measured ones on average, and mostly too deep; formation energies were 0.5 eV off for Schottky and Frenkel pairs, nearly all in halides, and a like calculation of neutral oxygen vacancies was 0.8 eV off. All those tests but the oxygen vacancies' had VASP's energies for the supercells, and not our DFT code's. The cells weren't relaxed again in our DFT code, which would usually change the energies only slightly. A capture's relaxation and emission peak are more sensitive to that."}, "notes": ["The remaining notes are on the crystal's structure and ground state.", "The gap in r²SCAN is typically 20 to 30% too narrow, by our tests."], "caution": "Some of these results are doubtful; see the notes after them.", "structure": {"cell": {"a": 9.583, "b": 9.702, "c": 11.353}, "sites": [["Sr", "8f", 0.25, 0.25, 0.25], ["Sr", "8g", 0.1734, 0, 0], ["La", "8h", 0, 0.3208, 0], ["Ga", "8i", 0, 0, 0.2486], ["O", "8e", 0.25, 0.25, 0], ["O", "16m", 0, 0.1474, 0.1463], ["O", "16n", 0.1429, 0, 0.356]], "relaxed_in": "r²SCAN", "starting_structure": "a calculated one from the Materials Project"}, "values": {"host_band_gap_eV": 4.99, "stable_charges": null, "transition_levels": [{"charges": "+3/+2", "above_valence_band_eV": null, "below_conduction_band_eV": null}, {"charges": "+2/+1", "above_valence_band_eV": null, "below_conduction_band_eV": null}, {"charges": "+1/-1", "above_valence_band_eV": null, "below_conduction_band_eV": null}], "formation_energy_with_fermi_level_at_valence_band_top_eV": {"+3": null, "+2": null, "+1": null, "0": 2.51, "-1": 3.91}, "formation_energy_with_fermi_level_in_mid_gap_eV": 1.41, "growth_for_these_energies": {"favours_the_defect": "most", "chemical_potentials_from_elements_at_0_K_eV": {"N": -1.03, "O": -3.67}, "in_equilibrium_with": ["N₂ gas at 1000 K and 1 bar", "solid SrO from the Materials Project", "solid SrLaGaO₄ from the Materials Project", "solid GaN from the Materials Project", "solid La₃GaO₆ from the Materials Project"]}, "unpaired_electrons": {"+3": null, "+2": null, "+1": 0, "-1": 0}, "capture_of_a_carrier": {"charge_before": 0, "captures": "electron", "zero_phonon_line_eV": 3.59, "relaxation_energy_eV": null, "mean_phonon_energy_meV": null, "huang_rhys_factor": null, "classical_barrier_to_nonradiative_capture_eV": null, "emission_peak_if_radiative_eV": null, "emission_width_at_300_K_eV": null}}, "ground_state": {"method": "r²SCAN", "program": "our DFT code", "energy_above_hull_meV_per_atom": 4, "magnetic_order": "none"}, "notes_on_the_results": {"notes": ["Charges from +3 to −1 were calculated, in a supercell of 72 atoms whose images lie 9.7 Å apart. There, at one mean-value k-point, away from Γ, VASP relaxed 21 defect structures with PBEsol, and then, with r²SCAN, the best at each charge that the defect held. A relaxation stops, often at its first step in the second functional, once it is predicted to gain under 4 meV more in the first or 8 meV in the second, and that gain is counted. One that runs out of steps may have up to 50 meV left. The size correction (after Kumagai and Oba) uses a static permittivity of 36 to 53 by axis. Of three sites it is on the one that is lowest at a charge of −1, by 0.36 and 1.40 eV in PBEsol. Its other charges were started only there, and on another site its levels may differ.", "Aligned by the mean electrostatic potential, HSE06's valence-band top lies 0.73 eV below r²SCAN's, and its conduction-band bottom 0.28 eV above r²SCAN's, whose gap is 3.98 eV with the supercell's settings. Unless it is said below, a deep level stays put while those edges move, so its depth changes by that edge's shift.", "The formation energies and levels are from single points in our DFT code with r²SCAN, at the same k-point, on the structures that VASP relaxed: the perfect cell's and the defect's at charges of +3, +2, +1, 0 and −1. The elements' energies are our DFT code's too, as the chemical potentials are. The structures, the spins, the orbitals that decide which states count and the relaxation that follows a capture are VASP's. So are r²SCAN's own gap and band edges above, and the energy by which the perfect crystal traps a carrier, which therefore compares only roughly with the energies here.", "At a charge of −1, it has 1 Ga at 1.86 Å, 1 La at 2.27 Å and 2 Sr at 2.75 Å, where O had 1 Ga at 1.84 Å, 1 La at 2.36 Å and 2 Sr at 2.85 Å. At a charge of +2, with one unpaired electron and 88% of the atoms' spin on one N and one O, it has 1 O at 1.37 Å, 1 Ga at 1.95 Å and 1 La at 2.55 Å, where O had 1 Ga at 1.84 Å and 1 La at 2.36 Å, and lies 0.3 Å off the site, and one O atom has moved 2.1 Å towards the defect's site. At a charge of +3, it has 2 O at 1.42 to 1.52 Å, where O had 1 Ga at 1.84 Å and 1 La at 2.36 Å (of which 1 La is now 2.70 Å away and 1 Ga is now 2.04 Å away), and lies 0.8 Å off the site, and one O atom has moved 2.1 Å towards the defect's site.", "At a charge of +1 it or the atoms near it can rearrange, but the best such structure that was found misses being stable by 0.23 eV where it comes nearest: it has 1 O at 1.52 Å, 1 Ga at 1.90 Å and 1 La at 2.35 Å, where O had 1 Ga at 1.84 Å and 1 La at 2.36 Å, and one O atom has moved 1.5 Å towards the defect's site.", "These energies put the crystal 4 meV per atom above its competing phases of other formulas, which is within the functional's error, so it is taken as level with them, which narrows the chemical potentials' range or fixes them.", "At a charge of 0 the defect can capture an electron from the conduction-band bottom, which frees 3.59 eV. The energy that the atoms then give to phonons is too sensitive to the small forces that were left on the initial structure, so it isn't given, and nor is what follows from it. Any error in HSE06's gap passes into these energies. This capture is at the level (0/−1), 1.40 eV above the valence-band top and 3.59 eV below the conduction-band bottom. That isn't among the levels above, since the state at a charge of 0 misses being stable by 0.15 eV where it comes nearest. In that state, with one unpaired electron and 78% of the atoms' spin on one N, it has 1 Ga at 1.89 Å, 1 La at 2.49 Å and 2 Sr at 2.78 Å, where O had 1 Ga at 1.84 Å, 1 La at 2.36 Å and 2 Sr at 2.85 Å.", "The spin isn't settled, since with two unpaired electrons the charge of +3 lies only about 0.03 eV higher than with none. Much of the conduction-band bottom lies on La, whose 4f levels r²SCAN misplaces, so the defect's levels are less sure than usual.", "The closed shell at a charge of +1 came out unstable beside a stable open one, from whose structure it wasn't started. So a lower form or spin of it may have been missed, and its energy and levels aren't settled.", "These numbers aren't settled, and are only for information. With the Fermi level at the valence-band top, the formation energy came out at 1.03 eV at a charge of +1.", "N₂ and O₂ are taken as no richer than at 1000 K and 1 bar, and all else is at 0 K. With the Fermi level near enough to the valence-band top, or less than 1.08 eV below the conduction-band bottom, its energy is below zero, so it would form until it had pushed the Fermi level back.", "By this method, the last hole at a charge of +3 is bound hardly more deeply, if at all, than one that traps itself in the perfect crystal, which gains 0.60 eV with its self-interaction avoided. So it may belong or pass to the host, and that charge may not be stable. Each charge's spin was chosen at a k-point that splits degenerate levels, and in PBEsol unless another came close there, so a higher one may be the true one. Only the nearest neighbours are listed, so longer bonds may be left out. HSE06 often makes so wide a gap too narrow, by a few tenths of an eV or, in the widest, by over 2 eV, so levels may lie further from one edge or both than is given, and one just inside the true gap may be missed. The edges' error also passes into the formation energies of charged states, and of those with a shallow or localised carrier.", "With two or more holes, this defect may have a lower structure than the search found, since the atoms around it can then bond or move in more ways than were tried. So the values that this is likeliest to change aren't given, and the others are for the structures that were found."]}, "run_times": {"this_property": ["Our DFT code, r²SCAN single point (18 atoms, 32 k-points): 14 s on 4 vCPUs (Intel Xeon).", "Our DFT code, HSE06 single point with band energies (18 atoms, 3×3×3 k-mesh, bands at 2 k-points): 72 s on 16 vCPUs (Intel Xeon).", "Our DFT code, r²SCAN single point with band energies (18 atoms, 75 k-points, bands at 4 k-points): 26 s on 4 vCPUs (Intel Xeon).", "Our DFT code, r²SCAN DFPT Γ-point phonons, permittivity and Born charges with their ground state (18 atoms, 32 k-points, further k-points of its own for the field's response): 35 s on 16 vCPUs (AMD EPYC).", "pydefect, finite-size charge corrections, 25 runs: 2 to 5 s each on 4 vCPUs (Intel Xeon), summing to 56 s.", "Our DFT code, r²SCAN single point, 6 runs (72 atoms, 1 k-point): from 35 s (charged cell) to 94 s (spin-polarised, charged cell) on 4 vCPUs (Intel Xeon), summing to 6.1 min.", "Its runs, timed or not, include those on the perfect crystal, and any on an element, but not those behind its hull of competing phases."]}}